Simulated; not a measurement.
{"material": "amorphous W₆₄N₃₆", "nominal_atomic_percent": {"N": 36.0, "W": 64.0}, "how_its_cells_were_made": "The learned potential PET-MAD-S 1.6 cooled 6 melts of about 100 atoms (starting temperature 4200 to 4500 K) at 92 to 98 K/ps, with its pressure corrected to DFT's, to 45% of their starting temperature, and then to 300 K in a few ps. VASP, in r²SCAN at one k-point, without spin, then relaxed each glass's atoms and volume at 0 K. Springs keep nitrogen atoms from pairing while a cell is hot, so a real melt might lose that nitrogen as gas. So fast a quench leaves more disorder than a real glass has, and the composition may really crystallise or unmix.", "cell": "Number 3 of 6. One cell's values scatter about the glass's.", "atoms_in_the_cell": {"N": 36, "W": 64}, "structure": {"method": "A learned potential's quench, relaxed in r²SCAN by VASP.", "cubic_cell_side_angstrom": 10.928, "positions_angstrom": {"N": [[8.58, 2.75, 7.12], [5.39, 9.4, 0.68], [4.44, 6.21, 7.13], [10.77, 7.94, 5.7], [8.52, 4.45, 0.88], [5.42, 9.87, 6.17], [3.5, 1.43, 9.29], [3.31, 1.74, 5.13], [5.46, 9.67, 3.65], [10.8, 1.98, 5.78], [8.92, 2.0, 10.85], [6.49, 7.17, 1.89], [8.75, 10.84, 4.83], [3.64, 8.0, 5.18], [8.42, 7.19, 10.71], [9.21, 6.56, 2.39], [7.28, 7.81, 5.45], [0.72, 5.87, 2.52], [7.05, 5.45, 4.24], [1.04, 1.61, 10.0], [7.5, 3.03, 2.55], [9.16, 1.01, 2.55], [3.75, 9.6, 8.22], [1.8, 4.3, 5.33], [7.77, 5.53, 7.23], [10.73, 9.98, 0.16], [5.83, 2.44, 4.68], [6.06, 8.0, 8.06], [0.14, 6.94, 10.81], [9.05, 8.33, 7.76], [1.8, 6.41, 7.13], [3.49, 5.21, 3.56], [3.19, 8.15, 10.47], [2.24, 0.54, 1.21], [1.57, 8.36, 3.29], [1.39, 2.38, 3.34]], "W": [[6.3, 0.19, 10.36], [1.22, 2.19, 1.26], [10.67, 0.08, 9.05], [8.19, 1.94, 8.97], [5.46, 2.67, 2.66], [7.12, 9.75, 4.82], [5.44, 5.58, 2.99], [2.64, 6.71, 2.55], [9.56, 2.81, 1.66], [7.7, 7.47, 3.48], [9.03, 0.77, 6.6], [3.12, 9.73, 6.29], [2.89, 6.01, 10.55], [3.49, 9.3, 3.48], [2.89, 1.0, 3.31], [0.46, 4.22, 3.62], [5.08, 8.95, 9.55], [1.22, 3.28, 6.95], [8.35, 9.9, 8.73], [5.31, 2.24, 9.11], [4.63, 7.4, 1.03], [7.42, 8.87, 0.43], [9.68, 5.55, 10.35], [3.11, 3.89, 1.95], [9.42, 3.35, 5.34], [7.73, 7.08, 8.85], [5.05, 0.52, 4.83], [9.04, 10.87, 0.57], [10.63, 7.22, 3.7], [4.05, 1.56, 0.53], [2.61, 7.85, 8.34], [10.55, 2.91, 9.94], [6.87, 4.48, 8.86], [4.06, 3.68, 4.83], [9.57, 4.65, 7.88], [6.98, 2.74, 0.45], [1.08, 8.64, 10.32], [2.48, 3.16, 9.79], [4.87, 4.33, 0.12], [0.89, 0.52, 6.64], [3.34, 9.87, 0.72], [0.82, 9.6, 4.79], [9.84, 8.06, 1.22], [8.98, 7.03, 6.32], [3.43, 1.77, 7.09], [5.38, 7.76, 6.14], [7.68, 1.57, 4.01], [8.51, 4.81, 3.06], [7.07, 5.71, 0.55], [6.07, 5.28, 6.06], [1.12, 5.25, 8.67], [0.94, 9.96, 2.02], [0.3, 5.76, 5.84], [3.11, 6.0, 5.62], [10.8, 1.22, 3.79], [2.36, 10.79, 8.92], [0.87, 4.93, 0.76], [6.58, 2.49, 6.54], [5.66, 0.07, 2.11], [5.13, 6.35, 9.09], [6.29, 0.1, 7.57], [9.29, 9.87, 3.05], [0.24, 8.93, 7.55], [4.13, 4.24, 7.82]]}}, "density": {"method": "The volume that VASP's r²SCAN gave after the learned potential's quench.", "known_error": "Against 31 measured amorphous metals it was 3% high on average, and its root-mean-square error in a change was 9%.", "g_per_cm3": 15.6}, "resistivity": {"method": "Calculated by the Kubo–Greenwood formula, in r²SCAN without spin, by our plane-wave PAW DFT code, at 500 eV on a shifted 3×3×3 mesh. The formula's delta function is broadened to a half-width of 0.1 eV at 1/e of its height. The conductivity is averaged over the axes. The structure is VASP's relaxed one, with no thermal motion, so the temperature enters only by the Fermi function. Spin–orbit coupling, localisation beyond the cell, and a real sample's impurities, voids and surfaces are left out.", "known_error": "It narrowly missed our bar on 93 measured amorphous metals with under 40% of Mn, Fe and Co. It was about 10% low on average, and the root-mean-square error of the logarithm was 26% (32% among films), against 53% for one constant. By a split made afterwards, the 71 that are based on transition metals give 21% against 28%, with 83% of clearly different pairs in the right order, where our bar is 85%. All ten that measure over 300 µΩ cm came out at 0.4 to 0.7 of that. Only one of the 93 held nitrogen, and none was a boride or phosphide of an early transition metal.", "cautions": ["Some of these results are doubtful; see the notes after them."], "at_300_k_microohm_cm": 258.0, "at_other_broadenings_microohm_cm": {"0.05 eV": 308.0, "0.2 eV": 218.0, "0.4 eV": 192.0}, "notes_on_the_results": {"cautions": ["In this cell, the program found no broadening at which the conductivity is level at 300 K.", "The ten checked alloys that were calculated at over 200 µΩ cm came out at 0.5 to 1.4 of their measured values, and mostly too low."]}}, "density_of_states": {"method": "Our sums over the same levels, in r²SCAN without spin, by our plane-wave PAW DFT code, each broadened by exp(−x²/s²) with s = 0.15 eV, and counting both spins.", "known_error": "It wasn't checked against measurements. A measured Sommerfeld coefficient is larger than the bare one, by the electrons' coupling to vibrations and spins.", "at_the_fermi_level_per_ev_and_atom": 0.39}, "run_times": ["r²SCAN ground state and Kubo–Greenwood sums in our DFT code (100 atoms): 119 s on 16 vCPUs (AMD EPYC)."]}